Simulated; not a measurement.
{"formula": "Cs4FeO3", "space_group": "P-1", "property": "band gap", "method": {"name": "HSE06, without phonons or spin–orbit coupling", "program": "dft", "known_error": "In our tests on 44 magnetic insulators of 3d metals, HSE06 missed the measured gap, mostly an edge of absorption, by 0.7 eV on average, and was usually too wide."}, "notes": ["Those differ slightly, which adds to the error of any difference between the runs, and can by itself fail a check.", "Whether the gap is direct is judged in the zone of the magnetic cell, which is twice as large as the crystal's primitive cell and folds its bands.", "The remaining notes are on the crystal's structure and ground state.", "r²SCAN+U+rVV10 can choose the wrong magnetic order, or give one to a crystal that really has none."], "values": {"band_gap_eV": 2.49, "gap_type": "indirect", "least_direct_gap_eV": 2.55, "sizes_of_the_largest_moments_within_atomic_spheres_μB": {"Fe": 3.26, "O": 0.13}}, "structure": {"cell": {"a": 7.01, "b": 7.041, "c": 9.848, "alpha": 80.99, "beta": 71.12, "gamma": 64.21}, "sites": [["Cs", "2i", 0.0193, 0.2579, 0.4069], ["Cs", "2i", 0.207, 0.2025, 0.0099], ["Cs", "2i", 0.2661, 0.6498, 0.1477], ["Cs", "2i", 0.4442, 0.2134, 0.6191], ["Fe", "2i", 0.3136, 0.7965, 0.7638], ["O", "2i", 0.1309, 0.0193, 0.6666], ["O", "2i", 0.2664, 0.551, 0.8271], ["O", "2i", 0.4471, 0.1769, 0.206]], "relaxed_in": "r²SCAN+U+rVV10 (U = 2.5 eV on Fe)", "starting_structure": "a calculated one from the Materials Project"}, "ground_state": {"method": "r²SCAN+U+rVV10", "program": "dft", "energy_above_hull_meV_per_atom": 0, "band_gap_eV": 2.03, "magnetic_order": "antiferromagnetic"}, "run_times": {"this_property": ["HSE06 single point with band energies (32 atoms, 12 k-points, bands at 6 k-points, spin-polarised): 86 s on 32 vCPUs (AMD EPYC).", "PBEsol+U single point, 2 runs (32 atoms, 4 k-points, spin-polarised): 19 to 26 s each on 4 vCPUs (AMD EPYC).", "PBEsol+U search for the lowest filling of the orbitals (32 atoms, 4 k-points, spin-polarised, light settings): 22 s on 4 vCPUs (AMD EPYC).", "HSE06 single point with band energies (32 atoms, 12 k-points, bands at 6 k-points, spin-polarised): 17 min on 32 vCPUs (AMD EPYC).", "Together these used 9.7 vCPU-hours."]}}